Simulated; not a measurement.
{"material": "amorphous Nd₂Zr₂O₇ on 4H-SiC", "family": "amorphous insulators on GaN and silicon carbide", "design": {"channel": "4H-SiC", "host": "Nd", "guest": "Zr", "share": 0.5, "nitrogen": 0}, "what": "one periodic stack of amorphous Nd₂Zr₂O₇ and 4H-SiC(0001), with two interfaces", "formula": "Nd16Zr16C120H24O68Si120", "method": "Quenched from the melt with the learned potential PET-MAD, and partly relaxed in r²SCAN (our DFT code) with the channel's inner planes held. The barriers use this stack's line-up, HSE06 edges for the channel, and dielectric-dependent PBE0 edges for the vibrating glass. The channel is two mirrored halves, whose backs are capped with hydrogen and face each other across a gap.", "check_against_measurements": {"summary": "Barriers for holes were compared with 18 photoemission values from three groups, mostly of simple oxides on GaN. A change of insulator within one group's values was 0.63 eV off, against 1.03 eV for predicting no change, but among the metal oxides alone it was hardly better than predicting no change. Barriers for electrons failed the same check (1.6 eV off, no better than no change), and oxynitrides, the interface's own dipole and the other properties are unchecked.", "properties": {"barrier for holes": {"bar": "missed, with an error in a change of 0.63 eV, where 0.5 was allowed and predicting no change gives 1.03", "least_change_taken_as_resolved": "0.65 eV"}}, "failed": {"barrier for electrons": "an error in a change of 1.63 eV, against a bar of 0.50 and 1.60 for predicting no change"}}, "known_limit": "Against 12 measured cases on GaN and SiC, ten of this method's conduction edges were within about 0.8 eV, as often high as low. MgO's was about 3 eV too low, and that of an oxide of Al and Ti 1.5 eV too high. So a change in the barrier for electrons between insulators was no better than predicting none. Where our DFT code holds a lanthanide's 4f shell in the core, it uses pslibrary's PAW files with an added f projector. That projector was set by agreement with VASP, so a repeat in VASP isn't wholly independent.", "caveats": ["The learned potential treated Nd as La. DFT has Nd with its 4f shell in the core, so the edges leave out any 4f levels.", "By our own rule, a cell is partly crystallised if its cations' strongest Bragg peak is over half a perfect crystal's. Glassy ones have 0.15 to 0.4 of it, and some lie between.", "The hybrid's gaps of these glasses can miss those of real films by about 2 eV either way. Silica's is 9.9 eV against a measured 8.9 (Afanas'ev and Stesmans, 2000), and MgO's barriers on GaN are 2.3 eV for holes and 0.1 for electrons, against a measured 1.2 and 2.8 (Supardan and colleagues, 2019)."], "quench_ps": 13.8, "partly_crystallised": false, "strongest_bragg_peak_of_the_cations": 0.449, "barriers_ev": {"electrons": 0.504, "holes": 1.899}, "r2scan_gap_at_one_k_point_ev": 1.043, "largest_force_left_ev_angstrom": 0.064, "structure_from_learned_potential": {"lattice_angstrom": [[9.228, 5.328, 0.0], [-9.228, 5.328, 0.0], [0.0, 0.0, 45.249]], "sites_fractional": [["Si", 0.0051, 0.5056, 0.6052], ["Si", 0.1667, 0.8372, 0.6063], ["Si", 0.9991, 0.0013, 0.6064], ["Si", 0.1682, 0.3357, 0.6062], ["Si", 0.3357, 0.6741, 0.606], ["Si", 0.3354, 0.1715, 0.6067], ["Si", 0.4998, 0.5027, 0.6055], ["Si", 0.6674, 0.8357, 0.6061], ["Si", 0.5033, 0.0047, 0.6058], ["Si", 0.6711, 0.3385, 0.6047], ["Si", 0.8343, 0.6692, 0.6051], ["Si", 0.8366, 0.1726, 0.6065], ["C", 0.1696, 0.6721, 0.5918], ["C", 0.3349, 0.0042, 0.5928], ["C", 0.1681, 0.169, 0.5924], ["C", 0.3339, 0.5043, 0.5924], ["C", 0.5021, 0.8372, 0.5918], ["C", 0.502, 0.3368, 0.5922], ["C", 0.6663, 0.6688, 0.5917], ["C", 0.8332, 0.0033, 0.5926], ["C", 0.6693, 0.1707, 0.5918], ["C", 0.837, 0.5037, 0.5914], ["C", 0.0007, 0.836, 0.5918], ["C", 0.0031, 0.337, 0.5919], ["Si", 0.1672, 0.6676, 0.5501], ["Si", 0.3334, 0.0008, 0.5505], ["Si", 0.1669, 0.1669, 0.5505], ["Si", 0.3333, 0.5008, 0.5503], ["Si", 0.5003, 0.8338, 0.5501], ["Si", 0.5001, 0.3338, 0.5501], ["Si", 0.6664, 0.6671, 0.55], ["Si", 0.8331, 0.0006, 0.5505], ["Si", 0.6671, 0.1671, 0.5501], ["Si", 0.834, 0.5006, 0.5498], ["Si", 0.0002, 0.8339, 0.5502], ["Si", 0.0005, 0.3337, 0.5502], ["C", 0.1667, 0.5, 0.5362], ["C", 0.3333, 0.8333, 0.5362], ["C", 0.1667, 1.0, 0.5362], ["C", 0.3333, 0.3333, 0.5362], ["C", 0.5, 0.6667, 0.5362], ["C", 0.5, 0.1667, 0.5362], ["C", 0.6667, 0.5, 0.5362], ["C", 0.8333, 0.8333, 0.5362], ["C", 0.6667, 1.0, 0.5362], ["C", 0.8333, 0.3333, 0.5362], ["C", 0.0, 0.6667, 0.5362], ["C", 0.0, 0.1667, 0.5362], ["Si", 0.1667, 0.5, 0.4943], ["Si", 0.3333, 0.8333, 0.4943], ["Si", 0.1667, 1.0, 0.4943], ["Si", 0.3333, 0.3333, 0.4943], ["Si", 0.5, 0.6667, 0.4943], ["Si", 0.5, 0.1667, 0.4943], ["Si", 0.6667, 0.5, 0.4943], ["Si", 0.8333, 0.8333, 0.4943], ["Si", 0.6667, 1.0, 0.4943], ["Si", 0.8333, 0.3333, 0.4943], ["Si", 0.0, 0.6667, 0.4943], ["Si", 0.0, 0.1667, 0.4943], ["C", 0.1667, 0.6667, 0.4804], ["C", 0.3333, 0.0, 0.4804], ["C", 0.1667, 0.1667, 0.4804], ["C", 0.3333, 0.5, 0.4804], ["C", 0.5, 0.8333, 0.4804], ["C", 0.5, 0.3333, 0.4804], ["C", 0.6667, 0.6667, 0.4804], ["C", 0.8333, 0.0, 0.4804], ["C", 0.6667, 0.1667, 0.4804], ["C", 0.8333, 0.5, 0.4804], ["C", 0.0, 0.8333, 0.4804], ["C", 0.0, 0.3333, 0.4804], ["Si", 0.1667, 0.6667, 0.4387], ["Si", 0.3333, 0.0, 0.4387], ["Si", 0.1667, 0.1667, 0.4387], ["Si", 0.3333, 0.5, 0.4387], ["Si", 0.5, 0.8333, 0.4387], ["Si", 0.5, 0.3333, 0.4387], ["Si", 0.6667, 0.6667, 0.4387], ["Si", 0.8333, 0.0, 0.4387], ["Si", 0.6667, 0.1667, 0.4387], ["Si", 0.8333, 0.5, 0.4387], ["Si", 0.0, 0.8333, 0.4387], ["Si", 0.0, 0.3333, 0.4387], ["C", 1.0, 0.5, 0.4249], ["C", 0.1667, 0.8333, 0.4249], ["C", 0.0, 0.0, 0.4249], ["C", 0.1667, 0.3333, 0.4249], ["C", 0.3333, 0.6667, 0.4249], ["C", 0.3333, 0.1667, 0.4249], ["C", 0.5, 0.5, 0.4249], ["C", 0.6667, 0.8333, 0.4249], ["C", 0.5, 1.0, 0.4249], ["C", 0.6667, 0.3333, 0.4249], ["C", 0.8333, 0.6667, 0.4249], ["C", 0.8333, 0.1667, 0.4249], ["Si", 1.0, 0.5, 0.3831], ["Si", 0.1667, 0.8333, 0.3831], ["Si", 0.0, 0.0, 0.3831], ["Si", 0.1667, 0.3333, 0.3831], ["Si", 0.3333, 0.6667, 0.3831], ["Si", 0.3333, 0.1667, 0.3831], ["Si", 0.5, 0.5, 0.3831], ["Si", 0.6667, 0.8333, 0.3831], ["Si", 0.5, 1.0, 0.3831], ["Si", 0.6667, 0.3333, 0.3831], ["Si", 0.8333, 0.6667, 0.3831], ["Si", 0.8333, 0.1667, 0.3831], ["C", 0.1667, 0.6667, 0.3691], ["C", 0.3333, 0.0, 0.3691], ["C", 0.1667, 0.1667, 0.3691], ["C", 0.3333, 0.5, 0.3691], ["C", 0.5, 0.8333, 0.3691], ["C", 0.5, 0.3333, 0.3691], ["C", 0.6667, 0.6667, 0.3691], ["C", 0.8333, 0.0, 0.3691], ["C", 0.6667, 0.1667, 0.3691], ["C", 0.8333, 0.5, 0.3691], ["C", 0.0, 0.8333, 0.3691], ["C", 0.0, 0.3333, 0.3691], ["H", 0.1667, 0.6667, 0.3455], ["H", 0.3333, 0.0, 0.3455], ["H", 0.1667, 0.1667, 0.3455], ["H", 0.3333, 0.5, 0.3455], ["H", 0.5, 0.8333, 0.3455], ["H", 0.5, 0.3333, 0.3455], ["H", 0.6667, 0.6667, 0.3455], ["H", 0.8333, 0.0, 0.3455], ["H", 0.6667, 0.1667, 0.3455], ["H", 0.8333, 0.5, 0.3455], ["H", 0.0, 0.8333, 0.3455], ["H", 0.0, 0.3333, 0.3455], ["Si", 0.9957, 0.4945, 0.9985], ["Si", 0.1641, 0.8355, 0.0], ["Si", 0.995, 0.9957, 0.9981], ["Si", 0.1642, 0.3316, 0.9979], ["Si", 0.3314, 0.6671, 0.9967], ["Si", 0.3286, 0.1641, 0.0006], ["Si", 0.4991, 0.4985, 0.9989], ["Si", 0.6648, 0.8321, 0.0003], ["Si", 0.4969, 0.0066, 0.0005], ["Si", 0.6679, 0.3338, 0.0069], ["Si", 0.8304, 0.6667, 0.999], ["Si", 0.8272, 0.1614, 0.0007], ["C", 0.1641, 0.665, 0.0121], ["C", 0.3297, 0.0, 0.0149], ["C", 0.1619, 0.1644, 0.0128], ["C", 0.3318, 0.5001, 0.0121], ["C", 0.4971, 0.8351, 0.0123], ["C", 0.4968, 0.3318, 0.0144], ["C", 0.6638, 0.6644, 0.0138], ["C", 0.8317, 0.9973, 0.0141], ["C", 0.6652, 0.1656, 0.0161], ["C", 0.8353, 0.5033, 0.0142], ["C", 0.9963, 0.832, 0.0137], ["C", 0.9974, 0.3303, 0.0132], ["Si", 0.1665, 0.6661, 0.0547], ["Si", 0.3324, 0.9997, 0.056], ["Si", 0.1651, 0.166, 0.055], ["Si", 0.3329, 0.5004, 0.0546], ["Si", 0.4989, 0.8332, 0.0549], ["Si", 0.4992, 0.3332, 0.0563], ["Si", 0.6662, 0.6664, 0.0554], ["Si", 0.8336, 0.9995, 0.0556], ["Si", 0.6665, 0.1662, 0.057], ["Si", 0.8344, 0.5012, 0.0561], ["Si", 0.9992, 0.8334, 0.0553], ["Si", 0.0002, 0.3331, 0.0551], ["C", 0.1667, 0.5, 0.0694], ["C", 0.3333, 0.8333, 0.0694], ["C", 0.1667, 1.0, 0.0694], ["C", 0.3333, 0.3333, 0.0694], ["C", 0.5, 0.6667, 0.0694], ["C", 0.5, 0.1667, 0.0694], ["C", 0.6667, 0.5, 0.0694], ["C", 0.8333, 0.8333, 0.0694], ["C", 0.6667, 1.0, 0.0694], ["C", 0.8333, 0.3333, 0.0694], ["C", 0.0, 0.6667, 0.0694], ["C", 0.0, 0.1667, 0.0694], ["Si", 0.1667, 0.5, 0.1113], ["Si", 0.3333, 0.8333, 0.1113], ["Si", 0.1667, 1.0, 0.1113], ["Si", 0.3333, 0.3333, 0.1113], ["Si", 0.5, 0.6667, 0.1113], ["Si", 0.5, 0.1667, 0.1113], ["Si", 0.6667, 0.5, 0.1113], ["Si", 0.8333, 0.8333, 0.1113], ["Si", 0.6667, 1.0, 0.1113], ["Si", 0.8333, 0.3333, 0.1113], ["Si", 0.0, 0.6667, 0.1113], ["Si", 0.0, 0.1667, 0.1113], ["C", 0.1667, 0.6667, 0.1252], ["C", 0.3333, 0.0, 0.1252], ["C", 0.1667, 0.1667, 0.1252], ["C", 0.3333, 0.5, 0.1252], ["C", 0.5, 0.8333, 0.1252], ["C", 0.5, 0.3333, 0.1252], ["C", 0.6667, 0.6667, 0.1252], ["C", 0.8333, 0.0, 0.1252], ["C", 0.6667, 0.1667, 0.1252], ["C", 0.8333, 0.5, 0.1252], ["C", 0.0, 0.8333, 0.1252], ["C", 0.0, 0.3333, 0.1252], ["Si", 0.1667, 0.6667, 0.1669], ["Si", 0.3333, 0.0, 0.1669], ["Si", 0.1667, 0.1667, 0.1669], ["Si", 0.3333, 0.5, 0.1669], ["Si", 0.5, 0.8333, 0.1669], ["Si", 0.5, 0.3333, 0.1669], ["Si", 0.6667, 0.6667, 0.1669], ["Si", 0.8333, 0.0, 0.1669], ["Si", 0.6667, 0.1667, 0.1669], ["Si", 0.8333, 0.5, 0.1669], ["Si", 0.0, 0.8333, 0.1669], ["Si", 0.0, 0.3333, 0.1669], ["C", 1.0, 0.5, 0.1807], ["C", 0.1667, 0.8333, 0.1807], ["C", 0.0, 0.0, 0.1807], ["C", 0.1667, 0.3333, 0.1807], ["C", 0.3333, 0.6667, 0.1807], ["C", 0.3333, 0.1667, 0.1807], ["C", 0.5, 0.5, 0.1807], ["C", 0.6667, 0.8333, 0.1807], ["C", 0.5, 1.0, 0.1807], ["C", 0.6667, 0.3333, 0.1807], ["C", 0.8333, 0.6667, 0.1807], ["C", 0.8333, 0.1667, 0.1807], ["Si", 1.0, 0.5, 0.2226], ["Si", 0.1667, 0.8333, 0.2226], ["Si", 0.0, 0.0, 0.2226], ["Si", 0.1667, 0.3333, 0.2226], ["Si", 0.3333, 0.6667, 0.2226], ["Si", 0.3333, 0.1667, 0.2226], ["Si", 0.5, 0.5, 0.2226], ["Si", 0.6667, 0.8333, 0.2226], ["Si", 0.5, 1.0, 0.2226], ["Si", 0.6667, 0.3333, 0.2226], ["Si", 0.8333, 0.6667, 0.2226], ["Si", 0.8333, 0.1667, 0.2226], ["C", 0.1667, 0.6667, 0.2365], ["C", 0.3333, 0.0, 0.2365], ["C", 0.1667, 0.1667, 0.2365], ["C", 0.3333, 0.5, 0.2365], ["C", 0.5, 0.8333, 0.2365], ["C", 0.5, 0.3333, 0.2365], ["C", 0.6667, 0.6667, 0.2365], ["C", 0.8333, 0.0, 0.2365], ["C", 0.6667, 0.1667, 0.2365], ["C", 0.8333, 0.5, 0.2365], ["C", 0.0, 0.8333, 0.2365], ["C", 0.0, 0.3333, 0.2365], ["H", 0.1667, 0.6667, 0.2602], ["H", 0.3333, 0.0, 0.2602], ["H", 0.1667, 0.1667, 0.2602], ["H", 0.3333, 0.5, 0.2602], ["H", 0.5, 0.8333, 0.2602], ["H", 0.5, 0.3333, 0.2602], ["H", 0.6667, 0.6667, 0.2602], ["H", 0.8333, 0.0, 0.2602], ["H", 0.6667, 0.1667, 0.2602], ["H", 0.8333, 0.5, 0.2602], ["H", 0.0, 0.8333, 0.2602], ["H", 0.0, 0.3333, 0.2602], ["Zr", 0.37, 0.8794, 0.8659], ["O", 0.9445, 0.7445, 0.8166], ["O", 0.9194, 0.2911, 0.7089], ["Zr", 0.2918, 0.2332, 0.8619], ["O", 0.3521, 0.8588, 0.696], ["Zr", 0.754, 0.7386, 0.8064], ["Nd", 0.6701, 0.259, 0.8657], ["O", 0.672, 0.9793, 0.7049], ["O", 0.8009, 0.146, 0.9657], ["O", 0.9656, 0.8025, 0.9068], ["O", 0.6449, 0.1954, 0.8153], ["O", 0.3458, 0.1857, 0.6433], ["O", 0.4935, 0.5, 0.6426], ["Zr", 0.8546, 0.3511, 0.6695], ["O", 0.6003, 0.6945, 0.9095], ["O", 0.7669, 0.7613, 0.8555], ["Zr", 0.9373, 0.7198, 0.8636], ["O", 0.1049, 0.8241, 0.7115], ["Nd", 0.1909, 0.0354, 0.9258], ["O", 0.1615, 0.8321, 0.6423], ["Nd", 0.5722, 0.2926, 0.9431], ["O", 0.5059, 0.6796, 0.6886], ["O", 0.2445, 0.3601, 0.7029], ["O", 0.8177, 0.7817, 0.7018], ["O", 0.9808, 0.4814, 0.9626], ["Nd", 0.1285, 0.1234, 0.6798], ["O", 0.4211, 0.2818, 0.9051], ["O", 0.0667, 0.5656, 0.7484], ["O", 0.0072, 0.0707, 0.7278], ["O", 0.9866, 0.9823, 0.9615], ["Zr", 0.5204, 0.8718, 0.6727], ["Zr", 0.6818, 0.6614, 0.6701], ["O", 0.502, 0.4817, 0.9631], ["O", 0.148, 0.2078, 0.8969], ["O", 0.6155, 0.5234, 0.7948], ["O", 0.6055, 0.4731, 0.6936], ["O", 0.8578, 0.5125, 0.869], ["O", 0.5129, 0.0031, 0.6418], ["Nd", 0.5788, 0.9442, 0.9292], ["Nd", 0.2033, 0.9415, 0.8139], ["O", 0.3356, 0.1708, 0.9646], ["Nd", 0.0476, 0.1253, 0.779], ["O", 0.8219, 0.6644, 0.6408], ["Nd", 0.3471, 0.4671, 0.925], ["Zr", 0.8024, 0.8061, 0.9332], ["O", 0.9233, 0.5502, 0.6913], ["O", 0.1564, 0.318, 0.8372], ["O", 0.3449, 0.6685, 0.8694], ["Zr", 0.8037, 0.9233, 0.7282], ["O", 0.7924, 0.0788, 0.7593], ["Nd", 0.9124, 0.0548, 0.8623], ["Nd", 0.8837, 0.6122, 0.7361], ["O", 0.3304, 0.6687, 0.9602], ["Zr", 0.1099, 0.429, 0.7295], ["O", 0.9971, 0.0016, 0.6419], ["Nd", 0.5408, 0.2781, 0.7829], ["Nd", 0.3629, 0.4711, 0.8068], ["Zr", 0.3031, 0.976, 0.7281], ["O", 0.8451, 0.1961, 0.6424], ["Nd", 0.0874, 0.4801, 0.8586], ["O", 0.7353, 0.3547, 0.7504], ["O", 0.3375, 0.8928, 0.9102], ["O", 0.6743, 0.1943, 0.9141], ["O", 0.6704, 0.8301, 0.9643], ["O", 0.1913, 0.5646, 0.6931], ["O", 0.8398, 0.9774, 0.8125], ["O", 0.1732, 0.3641, 0.7671], ["O", 0.1071, 0.0224, 0.8512], ["O", 0.8891, 0.2582, 0.871], ["Zr", 0.3215, 0.5061, 0.6709], ["O", 0.8248, 0.9878, 0.9128], ["O", 0.6582, 0.8247, 0.6427], ["O", 0.3365, 0.2385, 0.8131], ["O", 0.1412, 0.753, 0.8605], ["O", 0.0092, 0.5112, 0.6415], ["O", 0.439, 0.4723, 0.8589], ["O", 0.5537, 0.7235, 0.8181], ["O", 0.6792, 0.3442, 0.6414], ["Zr", 0.5163, 0.2848, 0.674], ["O", 0.801, 0.8064, 0.7635], ["O", 0.1782, 0.3407, 0.6427], ["O", 0.5037, 0.0421, 0.9654], ["O", 0.5056, 0.0579, 0.7516], ["O", 0.1668, 0.851, 0.9643], ["O", 0.1629, 0.3291, 0.9617], ["O", 0.3739, 0.8766, 0.8188], ["O", 0.8237, 0.6664, 0.9629], ["Nd", 0.951, 0.2519, 0.9272], ["O", 0.3835, 0.0864, 0.8602], ["Zr", 0.7101, 0.174, 0.7317], ["Zr", 0.547, 0.6961, 0.8656], ["Zr", 0.1315, 0.7094, 0.6777], ["O", 0.2189, 0.0188, 0.7647], ["O", 0.3386, 0.6835, 0.6429], ["O", 0.3544, 0.1464, 0.7035], ["Nd", 0.6115, 0.9728, 0.8016], ["Nd", 0.1301, 0.6748, 0.9308], ["O", 0.6533, 0.2259, 0.6916], ["O", 0.1311, 0.4785, 0.9076], ["O", 0.5872, 0.9289, 0.867]]}, "structure_after_r2scan": {"lattice_angstrom": [[9.228, 5.328, 0.0], [-9.228, 5.328, 0.0], [0.0, 0.0, 45.249]], "sites_fractional": [["Si", 0.0036, 0.5029, 0.6053], ["Si", 0.165, 0.8339, 0.6066], ["Si", 0.9979, 0.9988, 0.6066], ["Si", 0.1669, 0.3326, 0.6059], ["Si", 0.3338, 0.6711, 0.606], ["Si", 0.3338, 0.1684, 0.6063], ["Si", 0.4981, 0.5016, 0.6048], ["Si", 0.6669, 0.8331, 0.6064], ["Si", 0.502, 0.0021, 0.6061], ["Si", 0.6703, 0.3356, 0.605], ["Si", 0.8329, 0.6669, 0.6051], ["Si", 0.8359, 0.1701, 0.6064], ["C", 0.1681, 0.6695, 0.5919], ["C", 0.3336, 0.0013, 0.593], ["C", 0.1669, 0.1665, 0.5923], ["C", 0.3318, 0.5021, 0.5921], ["C", 0.5011, 0.835, 0.5922], ["C", 0.5013, 0.335, 0.5923], ["C", 0.666, 0.6673, 0.5915], ["C", 0.8324, 0.0011, 0.5927], ["C", 0.668, 0.1681, 0.592], ["C", 0.8357, 0.5014, 0.5916], ["C", 0.9997, 0.8337, 0.592], ["C", 0.0022, 0.3349, 0.592], ["Si", 0.1669, 0.6671, 0.5502], ["Si", 0.3331, 0.0001, 0.5506], ["Si", 0.1665, 0.1664, 0.5504], ["Si", 0.3327, 0.5005, 0.5502], ["Si", 0.5002, 0.8335, 0.5503], ["Si", 0.5002, 0.3334, 0.5502], ["Si", 0.6665, 0.667, 0.55], ["Si", 0.8329, 0.0001, 0.5506], ["Si", 0.6669, 0.1666, 0.5502], ["Si", 0.8338, 0.5002, 0.55], ["Si", 0.0, 0.8334, 0.5503], ["Si", 0.0004, 0.3334, 0.5502], ["C", 0.1667, 0.5, 0.5362], ["C", 0.3333, 0.8333, 0.5362], ["C", 0.1667, 1.0, 0.5362], ["C", 0.3333, 0.3333, 0.5362], ["C", 0.5, 0.6667, 0.5362], ["C", 0.5, 0.1667, 0.5362], ["C", 0.6667, 0.5, 0.5362], ["C", 0.8333, 0.8333, 0.5362], ["C", 0.6667, 1.0, 0.5362], ["C", 0.8333, 0.3333, 0.5362], ["C", 0.0, 0.6667, 0.5362], ["C", 0.0, 0.1667, 0.5362], ["Si", 0.1667, 0.5, 0.4943], ["Si", 0.3333, 0.8333, 0.4943], ["Si", 0.1667, 1.0, 0.4943], ["Si", 0.3333, 0.3333, 0.4943], ["Si", 0.5, 0.6667, 0.4943], ["Si", 0.5, 0.1667, 0.4943], ["Si", 0.6667, 0.5, 0.4943], ["Si", 0.8333, 0.8333, 0.4943], ["Si", 0.6667, 1.0, 0.4943], ["Si", 0.8333, 0.3333, 0.4943], ["Si", 0.0, 0.6667, 0.4943], ["Si", 0.0, 0.1667, 0.4943], ["C", 0.1667, 0.6667, 0.4804], ["C", 0.3333, 0.0, 0.4804], ["C", 0.1667, 0.1667, 0.4804], ["C", 0.3333, 0.5, 0.4804], ["C", 0.5, 0.8333, 0.4804], ["C", 0.5, 0.3333, 0.4804], ["C", 0.6667, 0.6667, 0.4804], ["C", 0.8333, 0.0, 0.4804], ["C", 0.6667, 0.1667, 0.4804], ["C", 0.8333, 0.5, 0.4804], ["C", 0.0, 0.8333, 0.4804], ["C", 0.0, 0.3333, 0.4804], ["Si", 0.1667, 0.6667, 0.4387], ["Si", 0.3333, 0.0, 0.4387], ["Si", 0.1667, 0.1667, 0.4387], ["Si", 0.3333, 0.5, 0.4387], ["Si", 0.5, 0.8333, 0.4387], ["Si", 0.5, 0.3333, 0.4387], ["Si", 0.6667, 0.6667, 0.4387], ["Si", 0.8333, 0.0, 0.4387], ["Si", 0.6667, 0.1667, 0.4387], ["Si", 0.8333, 0.5, 0.4387], ["Si", 0.0, 0.8333, 0.4387], ["Si", 0.0, 0.3333, 0.4387], ["C", 1.0, 0.5, 0.4249], ["C", 0.1667, 0.8333, 0.4249], ["C", 0.0, 0.0, 0.4249], ["C", 0.1667, 0.3333, 0.4249], ["C", 0.3333, 0.6667, 0.4249], ["C", 0.3333, 0.1667, 0.4249], ["C", 0.5, 0.5, 0.4249], ["C", 0.6667, 0.8333, 0.4249], ["C", 0.5, 1.0, 0.4249], ["C", 0.6667, 0.3333, 0.4249], ["C", 0.8333, 0.6667, 0.4249], ["C", 0.8333, 0.1667, 0.4249], ["Si", 1.0, 0.5, 0.3831], ["Si", 0.1667, 0.8333, 0.3831], ["Si", 0.0, 0.0, 0.3831], ["Si", 0.1667, 0.3333, 0.3831], ["Si", 0.3333, 0.6667, 0.3831], ["Si", 0.3333, 0.1667, 0.3831], ["Si", 0.5, 0.5, 0.3831], ["Si", 0.6667, 0.8333, 0.3831], ["Si", 0.5, 1.0, 0.3831], ["Si", 0.6667, 0.3333, 0.3831], ["Si", 0.8333, 0.6667, 0.3831], ["Si", 0.8333, 0.1667, 0.3831], ["C", 0.1667, 0.6667, 0.3691], ["C", 0.3333, 0.0, 0.3691], ["C", 0.1667, 0.1667, 0.3691], ["C", 0.3333, 0.5, 0.3691], ["C", 0.5, 0.8333, 0.3691], ["C", 0.5, 0.3333, 0.3691], ["C", 0.6667, 0.6667, 0.3691], ["C", 0.8333, 0.0, 0.3691], ["C", 0.6667, 0.1667, 0.3691], ["C", 0.8333, 0.5, 0.3691], ["C", 0.0, 0.8333, 0.3691], ["C", 0.0, 0.3333, 0.3691], ["H", 0.1667, 0.6667, 0.3455], ["H", 0.3333, 0.0, 0.3455], ["H", 0.1667, 0.1667, 0.3455], ["H", 0.3333, 0.5, 0.3455], ["H", 0.5, 0.8333, 0.3455], ["H", 0.5, 0.3333, 0.3455], ["H", 0.6667, 0.6667, 0.3455], ["H", 0.8333, 0.0, 0.3455], ["H", 0.6667, 0.1667, 0.3455], ["H", 0.8333, 0.5, 0.3455], ["H", 0.0, 0.8333, 0.3455], ["H", 0.0, 0.3333, 0.3455], ["Si", 0.9996, 0.4952, 0.9972], ["Si", 0.1651, 0.8347, 0.9995], ["Si", 0.9959, 0.995, 0.9988], ["Si", 0.1658, 0.3307, 0.9977], ["Si", 0.3334, 0.6651, 0.9969], ["Si", 0.3272, 0.1602, 0.0006], ["Si", 0.5016, 0.4981, 0.9987], ["Si", 0.6665, 0.8328, 0.9997], ["Si", 0.497, 0.0045, 0.9999], ["Si", 0.6688, 0.3324, 0.0106], ["Si", 0.8309, 0.6675, 0.9989], ["Si", 0.8318, 0.1625, 0.9999], ["C", 0.1656, 0.6648, 0.0119], ["C", 0.3308, 0.9984, 0.0147], ["C", 0.1631, 0.164, 0.0131], ["C", 0.3338, 0.4984, 0.0121], ["C", 0.4987, 0.8346, 0.0121], ["C", 0.4983, 0.3298, 0.014], ["C", 0.6646, 0.6648, 0.0136], ["C", 0.8325, 0.9976, 0.014], ["C", 0.6671, 0.1649, 0.0154], ["C", 0.8355, 0.5016, 0.013], ["C", 0.9975, 0.8308, 0.0137], ["C", 0.9995, 0.3311, 0.0128], ["Si", 0.1669, 0.666, 0.0544], ["Si", 0.3321, 0.9988, 0.0558], ["Si", 0.165, 0.1655, 0.055], ["Si", 0.3333, 0.5003, 0.0545], ["Si", 0.4989, 0.833, 0.0547], ["Si", 0.4986, 0.3325, 0.0567], ["Si", 0.6662, 0.667, 0.0552], ["Si", 0.8339, 0.9996, 0.0554], ["Si", 0.6668, 0.1653, 0.0571], ["Si", 0.8353, 0.5016, 0.0563], ["Si", 0.9993, 0.8333, 0.0552], ["Si", 0.001, 0.3331, 0.0548], ["C", 0.1667, 0.5, 0.0694], ["C", 0.3333, 0.8333, 0.0694], ["C", 0.1667, 1.0, 0.0694], ["C", 0.3333, 0.3333, 0.0694], ["C", 0.5, 0.6667, 0.0694], ["C", 0.5, 0.1667, 0.0694], ["C", 0.6667, 0.5, 0.0694], ["C", 0.8333, 0.8333, 0.0694], ["C", 0.6667, 1.0, 0.0694], ["C", 0.8333, 0.3333, 0.0694], ["C", 0.0, 0.6667, 0.0694], ["C", 0.0, 0.1667, 0.0694], ["Si", 0.1667, 0.5, 0.1113], ["Si", 0.3333, 0.8333, 0.1113], ["Si", 0.1667, 1.0, 0.1113], ["Si", 0.3333, 0.3333, 0.1113], ["Si", 0.5, 0.6667, 0.1113], ["Si", 0.5, 0.1667, 0.1113], ["Si", 0.6667, 0.5, 0.1113], ["Si", 0.8333, 0.8333, 0.1113], ["Si", 0.6667, 1.0, 0.1113], ["Si", 0.8333, 0.3333, 0.1113], ["Si", 0.0, 0.6667, 0.1113], ["Si", 0.0, 0.1667, 0.1113], ["C", 0.1667, 0.6667, 0.1252], ["C", 0.3333, 0.0, 0.1252], ["C", 0.1667, 0.1667, 0.1252], ["C", 0.3333, 0.5, 0.1252], ["C", 0.5, 0.8333, 0.1252], ["C", 0.5, 0.3333, 0.1252], ["C", 0.6667, 0.6667, 0.1252], ["C", 0.8333, 0.0, 0.1252], ["C", 0.6667, 0.1667, 0.1252], ["C", 0.8333, 0.5, 0.1252], ["C", 0.0, 0.8333, 0.1252], ["C", 0.0, 0.3333, 0.1252], ["Si", 0.1667, 0.6667, 0.1669], ["Si", 0.3333, 0.0, 0.1669], ["Si", 0.1667, 0.1667, 0.1669], ["Si", 0.3333, 0.5, 0.1669], ["Si", 0.5, 0.8333, 0.1669], ["Si", 0.5, 0.3333, 0.1669], ["Si", 0.6667, 0.6667, 0.1669], ["Si", 0.8333, 0.0, 0.1669], ["Si", 0.6667, 0.1667, 0.1669], ["Si", 0.8333, 0.5, 0.1669], ["Si", 0.0, 0.8333, 0.1669], ["Si", 0.0, 0.3333, 0.1669], ["C", 1.0, 0.5, 0.1807], ["C", 0.1667, 0.8333, 0.1807], ["C", 0.0, 0.0, 0.1807], ["C", 0.1667, 0.3333, 0.1807], ["C", 0.3333, 0.6667, 0.1807], ["C", 0.3333, 0.1667, 0.1807], ["C", 0.5, 0.5, 0.1807], ["C", 0.6667, 0.8333, 0.1807], ["C", 0.5, 1.0, 0.1807], ["C", 0.6667, 0.3333, 0.1807], ["C", 0.8333, 0.6667, 0.1807], ["C", 0.8333, 0.1667, 0.1807], ["Si", 1.0, 0.5, 0.2226], ["Si", 0.1667, 0.8333, 0.2226], ["Si", 0.0, 0.0, 0.2226], ["Si", 0.1667, 0.3333, 0.2226], ["Si", 0.3333, 0.6667, 0.2226], ["Si", 0.3333, 0.1667, 0.2226], ["Si", 0.5, 0.5, 0.2226], ["Si", 0.6667, 0.8333, 0.2226], ["Si", 0.5, 1.0, 0.2226], ["Si", 0.6667, 0.3333, 0.2226], ["Si", 0.8333, 0.6667, 0.2226], ["Si", 0.8333, 0.1667, 0.2226], ["C", 0.1667, 0.6667, 0.2365], ["C", 0.3333, 0.0, 0.2365], ["C", 0.1667, 0.1667, 0.2365], ["C", 0.3333, 0.5, 0.2365], ["C", 0.5, 0.8333, 0.2365], ["C", 0.5, 0.3333, 0.2365], ["C", 0.6667, 0.6667, 0.2365], ["C", 0.8333, 0.0, 0.2365], ["C", 0.6667, 0.1667, 0.2365], ["C", 0.8333, 0.5, 0.2365], ["C", 0.0, 0.8333, 0.2365], ["C", 0.0, 0.3333, 0.2365], ["H", 0.1667, 0.6667, 0.2602], ["H", 0.3333, 0.0, 0.2602], ["H", 0.1667, 0.1667, 0.2602], ["H", 0.3333, 0.5, 0.2602], ["H", 0.5, 0.8333, 0.2602], ["H", 0.5, 0.3333, 0.2602], ["H", 0.6667, 0.6667, 0.2602], ["H", 0.8333, 0.0, 0.2602], ["H", 0.6667, 0.1667, 0.2602], ["H", 0.8333, 0.5, 0.2602], ["H", 0.0, 0.8333, 0.2602], ["H", 0.0, 0.3333, 0.2602], ["Zr", 0.3982, 0.8832, 0.8651], ["O", 0.9774, 0.7609, 0.8187], ["O", 0.921, 0.2834, 0.7101], ["Zr", 0.3149, 0.2365, 0.8644], ["O", 0.3518, 0.8525, 0.6968], ["Zr", 0.7794, 0.7366, 0.8065], ["Nd", 0.7017, 0.2658, 0.8659], ["O", 0.672, 0.9655, 0.7049], ["O", 0.8104, 0.1499, 0.9648], ["O", 0.9788, 0.8009, 0.9088], ["O", 0.6832, 0.1979, 0.8169], ["O", 0.3413, 0.1791, 0.643], ["O", 0.4881, 0.5035, 0.6413], ["Zr", 0.8554, 0.3444, 0.67], ["O", 0.6061, 0.6927, 0.9095], ["O", 0.7894, 0.764, 0.8562], ["Zr", 0.9625, 0.7248, 0.8646], ["O", 0.1018, 0.8091, 0.7133], ["Nd", 0.1694, 0.0399, 0.9278], ["O", 0.1591, 0.8256, 0.6427], ["Nd", 0.5624, 0.2809, 0.9435], ["O", 0.5024, 0.6709, 0.6886], ["O", 0.2417, 0.3536, 0.7027], ["O", 0.7945, 0.7381, 0.7053], ["O", 0.9914, 0.4878, 0.9613], ["Nd", 0.1344, 0.1267, 0.6782], ["O", 0.4265, 0.2812, 0.9068], ["O", 0.0743, 0.5588, 0.7496], ["O", 0.9992, 0.0497, 0.7232], ["O", 0.9883, 0.9825, 0.9624], ["Zr", 0.5189, 0.8647, 0.6724], ["Zr", 0.6711, 0.6404, 0.6698], ["O", 0.5078, 0.4759, 0.9632], ["O", 0.162, 0.2236, 0.9], ["O", 0.6478, 0.521, 0.795], ["O", 0.5808, 0.443, 0.6905], ["O", 0.8819, 0.5143, 0.8669], ["O", 0.5094, 0.0012, 0.6424], ["Nd", 0.6081, 0.9638, 0.9291], ["Nd", 0.2289, 0.9587, 0.8166], ["O", 0.3324, 0.1651, 0.9646], ["Nd", 0.044, 0.0979, 0.7738], ["O", 0.8182, 0.6587, 0.6409], ["Nd", 0.3517, 0.4651, 0.9261], ["Zr", 0.8037, 0.8003, 0.9327], ["O", 0.9179, 0.5413, 0.6914], ["O", 0.1903, 0.3288, 0.8408], ["O", 0.3657, 0.6652, 0.8636], ["Zr", 0.7981, 0.9005, 0.7271], ["O", 0.7846, 0.0511, 0.7592], ["Nd", 0.9329, 0.0577, 0.8625], ["Nd", 0.8919, 0.6056, 0.7372], ["O", 0.3335, 0.6612, 0.9606], ["Zr", 0.1135, 0.4198, 0.7307], ["O", 0.995, 0.9971, 0.6421], ["Nd", 0.5769, 0.2786, 0.7863], ["Nd", 0.3758, 0.4528, 0.8073], ["Zr", 0.298, 0.9635, 0.7295], ["O", 0.8448, 0.1918, 0.6424], ["Nd", 0.1111, 0.4863, 0.8597], ["O", 0.7461, 0.3482, 0.7499], ["O", 0.3753, 0.8793, 0.9098], ["O", 0.6918, 0.2069, 0.915], ["O", 0.6741, 0.8331, 0.9636], ["O", 0.1847, 0.554, 0.6932], ["O", 0.868, 0.982, 0.8132], ["O", 0.179, 0.3473, 0.7679], ["O", 0.1335, 0.0263, 0.858], ["O", 0.9126, 0.2596, 0.8727], ["Zr", 0.3181, 0.5, 0.6706], ["O", 0.8474, 0.9929, 0.9126], ["O", 0.6562, 0.819, 0.643], ["O", 0.3592, 0.2314, 0.8145], ["O", 0.1662, 0.7562, 0.8631], ["O", 0.008, 0.5058, 0.6418], ["O", 0.4713, 0.47, 0.8587], ["O", 0.5759, 0.718, 0.8164], ["O", 0.6782, 0.3363, 0.6419], ["Zr", 0.5087, 0.2533, 0.6737], ["O", 0.8341, 0.8078, 0.7644], ["O", 0.1761, 0.3336, 0.6426], ["O", 0.5096, 0.0428, 0.9649], ["O", 0.5074, 0.061, 0.7528], ["O", 0.1695, 0.8522, 0.9639], ["O", 0.1655, 0.3269, 0.9615], ["O", 0.3966, 0.8903, 0.8184], ["O", 0.8227, 0.6661, 0.963], ["Nd", 0.9647, 0.2661, 0.9265], ["O", 0.4167, 0.0947, 0.8614], ["Zr", 0.7107, 0.16, 0.7319], ["Zr", 0.5658, 0.6896, 0.8642], ["Zr", 0.1278, 0.7002, 0.6778], ["O", 0.2047, 0.0006, 0.7667], ["O", 0.3351, 0.6789, 0.6431], ["O", 0.3383, 0.1242, 0.703], ["Nd", 0.6352, 0.9701, 0.804], ["Nd", 0.1625, 0.6893, 0.931], ["O", 0.6538, 0.2079, 0.6919], ["O", 0.1526, 0.4902, 0.908], ["O", 0.6146, 0.9331, 0.8645]]}, "definitions": "The barrier for holes is the channel's valence edge less the insulator's, and that for electrons is the insulator's conduction edge less the channel's. By our own rule, the glass's valence edge passes over one filled level for every 20 anions, which in oxides usually puts it 0.2 to 0.7 eV under the highest, and with nitrogen can put it further. Its conduction edge passes over up to as many empty levels that are spread over fewer than ten atoms.", "run_times": ["r²SCAN and HSE06 on the channel's crystal in our DFT code (8 atoms): 8 s on 16 vCPUs (Intel Xeon).", "melt, quench and vibrations of the glass with PET-MAD, 6 runs (99 atoms): 1,212 to 2,314 s each on 4 vCPUs (AMD EPYC, Intel Xeon).", "r²SCAN relaxation of the glass in our DFT code, 6 runs (99 atoms): 131 to 801 s each on 16 vCPUs (AMD EPYC, Intel Xeon).", "levels of the glass in our DFT code, once with HSE06 and twice with dielectric-dependent PBE0, 6 runs (99 atoms): 216 to 398 s each on 16 vCPUs (AMD EPYC).", "melt and quench of the insulator on the channel with PET-MAD, 10 runs (268 atoms): 650 to 2,106 s each on 16 vCPUs (AMD EPYC, Intel Xeon).", "r²SCAN relaxation of the stack in our DFT code, 10 runs (364 atoms): 235 to 566 s each on 16 vCPUs (AMD EPYC, Intel Xeon)."]}